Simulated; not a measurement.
{"material": "amorphous Si₉₁Al₉ oxynitride with 9% N", "family": "silicate glasses and oxynitrides", "design": {"base": "Si", "second": "Al", "second_percent": 9, "third": null, "third_percent": 0, "fourth": null, "fourth_percent": 0, "nitrogen": 9}, "nominal_atomic_percent": {"Al": 3.14, "N": 5.87, "O": 59.3, "Si": 31.7}, "method": "One cell of this glass, which learned potentials quenched from the melt and DFT then relaxed. One cell's values scatter about the glass's. Springs kept the hot anions from pairing. So fast a quench leaves more disorder than a real glass has, and the composition may really crystallise or unmix. VASP then calculated the cells in r²SCAN+rVV10 at one k-point, without spin. A cell counts as relaxed if no force is over 0.15 eV/Å. A learned potential proposes how the ions follow a strain or a field, and directions in which it slides are pinned. That can leave one cell's modulus a fifth too high. The moduli are Voigt's averages, an upper bound. Neighbours are counted within 1.32 times the cation's usual distance to its three nearest anions, and their means are over the cations. The mean bond length averages each kind of bond's median. The formation energy is from the elements' crystals and molecules, whose runs had their own cutoff and k-meshes, with no correction. The electrons' responses are plain r²SCAN's. The spectrum is of independent electrons on a finer mesh, with the empty bands raised by HSE06's shift. Tauc's line is fitted where α is 30,000 to 200,000 per cm, and no gap is given where it ends well below the cells' lowest transitions. The index is at 633 nm, from ε∞ in a finite field, with that spectrum's dispersion.", "check_against_measurements": {"summary": "Against measurements on dense films and bulk glasses of oxides and oxynitrides, this method's mean error, and its root-mean-square error in a change, were: density 1% low and 5% (45 cases); Young's modulus 18% low and 21% (29 cases); index 1% high and 3% (34 cases); dielectric constant κ 3% low and 37% (76 cases); Tauc gap 13% low and 23% (31 cases, and 1 with no value). Over amorphous materials of all sorts, they were 1% high and 2% for 50 bond lengths, and 1% high and 13% for 53 coordination numbers. No formation energy or thermal conductivity was compared.", "properties": {"density": {"bar": "met", "least_change_taken_as_resolved": "12%"}, "Young's modulus": {"bar": "missed, with an error in a change of 21% (23% among films), against a bar of 11% and 64% for predicting no change", "least_change_taken_as_resolved": "26%"}, "refractive index": {"bar": "missed, with an error in a change of 4.1% among films, against a bar of 3.5% and 19% for predicting no change", "least_change_taken_as_resolved": "7%"}, "dielectric constant κ": {"bar": "missed, with an error in a change of 37% (45% among films), against a bar of 15% and 90% for predicting no change", "least_change_taken_as_resolved": "57%"}, "Tauc gap": {"bar": "missed, with an error in a change of 23%, against a bar of 9% and 39% for predicting no change", "least_change_taken_as_resolved": "26%"}, "mean bond length": {"bar": "missed, with an error in a change of 2.7% among films, against a bar of 2% and 22% for predicting no change", "least_change_taken_as_resolved": "4%"}, "mean coordination number": {"bar": "missed, with an error in a change of 13% (15% among films), against a bar of 10% and 69% for predicting no change", "least_change_taken_as_resolved": "17%"}}}, "atoms_in_the_cell": {"Al": 2, "N": 6, "O": 60, "Si": 33}, "density_g_per_cm3": 2.203, "youngs_modulus_gpa": 81.822, "mean_coordination": 4.0, "mean_bond_length_angstrom": 1.641, "formation_energy_ev_per_atom": -2.787, "static_dielectric_constant": 3.98, "refractive_index": 1.488, "tauc_gap_ev": 7.327, "bulk_modulus_gpa": 48.223, "shear_modulus_gpa": 33.61, "electronic_dielectric_constant": 2.188, "hse06_gap_between_levels_at_gamma_ev": 5.934, "failures": [], "structure_from_the_learned_potential": {"cubic_cell_side_angstrom": 11.521, "positions_angstrom": {"Al": [[11.52, 8.615, 5.824], [1.077, 1.09, 0.861]], "N": [[3.094, 0.398, 6.785], [4.896, 5.417, 8.212], [5.746, 7.69, 7.96], [2.665, 0.438, 1.619], [11.256, 4.9, 1.397], [5.726, 8.873, 3.14]], "O": [[10.534, 2.92, 8.795], [9.388, 0.84, 2.884], [6.597, 6.146, 3.308], [0.549, 6.741, 6.293], [1.218, 2.014, 7.938], [0.609, 4.54, 10.385], [0.11, 0.292, 11.194], [4.343, 1.901, 0.056], [2.392, 5.101, 0.977], [7.279, 9.065, 6.273], [3.141, 9.597, 8.16], [0.059, 4.223, 5.974], [6.458, 6.389, 10.553], [7.553, 9.474, 8.943], [3.638, 2.961, 7.608], [1.494, 5.81, 3.282], [10.838, 0.28, 8.667], [8.519, 5.614, 0.763], [8.637, 7.796, 10.762], [3.226, 9.489, 3.069], [0.466, 8.817, 4.209], [4.071, 9.557, 5.623], [2.174, 5.087, 7.97], [9.99, 9.758, 2.535], [3.873, 1.864, 4.773], [2.066, 11.393, 4.228], [3.482, 3.906, 10.009], [4.051, 5.989, 3.086], [9.83, 8.579, 5.846], [0.917, 10.103, 2.049], [7.692, 5.824, 8.348], [3.0, 1.303, 9.538], [9.569, 5.885, 6.499], [7.584, 10.694, 2.176], [0.807, 9.528, 7.0], [4.984, 1.928, 2.441], [3.183, 7.059, 6.678], [10.232, 5.5, 8.99], [8.595, 10.564, 4.609], [0.018, 1.956, 1.894], [5.346, 3.959, 4.156], [1.382, 2.1, 5.256], [1.777, 2.706, 0.104], [0.99, 9.959, 9.632], [5.476, 10.454, 7.598], [9.722, 3.769, 10.992], [10.614, 1.765, 6.485], [5.248, 11.132, 1.195], [5.211, 11.115, 3.784], [5.281, 6.256, 5.52], [3.015, 3.605, 3.008], [7.161, 7.7, 1.335], [8.156, 8.068, 3.915], [1.483, 7.58, 8.611], [9.483, 7.85, 8.352], [10.637, 5.914, 4.074], [9.936, 9.915, 10.107], [9.175, 3.293, 1.979], [11.326, 7.541, 2.06], [10.543, 2.832, 4.117]], "Si": [[11.424, 2.691, 5.432], [4.737, 6.672, 6.987], [0.005, 6.059, 2.692], [11.168, 1.685, 8.0], [8.473, 9.044, 5.186], [11.229, 10.894, 9.962], [5.31, 5.57, 4.052], [10.18, 2.208, 2.677], [1.834, 6.562, 7.419], [7.674, 6.836, 0.086], [1.081, 4.333, 0.394], [1.583, 9.204, 8.357], [6.03, 10.491, 2.473], [8.929, 10.852, 3.056], [6.532, 9.205, 7.699], [10.666, 4.174, 9.755], [4.333, 2.826, 3.592], [6.918, 7.692, 2.939], [3.176, 2.464, 10.664], [2.248, 10.737, 2.734], [11.416, 9.033, 2.738], [3.585, 4.358, 8.443], [3.947, 10.418, 7.027], [2.585, 1.021, 5.221], [2.777, 5.144, 2.581], [4.283, 0.922, 1.355], [8.918, 8.813, 9.542], [9.211, 6.286, 8.031], [9.615, 4.434, 0.933], [4.5, 9.64, 4.068], [6.239, 6.306, 8.926], [10.915, 5.643, 5.647], [2.773, 1.614, 7.953]]}}, "structure_relaxed_by_dft": {"cubic_cell_side_angstrom": 11.513, "positions_angstrom": {"Al": [[0.01, 8.608, 5.819], [1.079, 1.092, 0.859]], "N": [[3.089, 0.387, 6.781], [4.881, 5.418, 8.203], [5.728, 7.693, 7.959], [2.666, 0.442, 1.621], [11.242, 4.903, 1.395], [5.717, 8.867, 3.144]], "O": [[10.526, 2.901, 8.796], [9.412, 0.834, 2.893], [6.603, 6.139, 3.3], [0.537, 6.743, 6.286], [1.219, 2.005, 7.94], [0.609, 4.524, 10.379], [0.115, 0.298, 11.184], [4.345, 1.909, 0.061], [2.39, 5.087, 0.979], [7.272, 9.041, 6.267], [3.149, 9.582, 8.169], [0.05, 4.23, 5.976], [6.443, 6.388, 10.555], [7.556, 9.461, 8.93], [3.636, 2.953, 7.593], [1.494, 5.797, 3.284], [10.837, 0.263, 8.652], [8.503, 5.619, 0.776], [8.633, 7.78, 10.747], [3.207, 9.477, 3.07], [0.464, 8.816, 4.202], [4.059, 9.533, 5.623], [2.166, 5.072, 7.946], [9.969, 9.742, 2.536], [3.879, 1.852, 4.773], [2.053, 11.39, 4.224], [3.476, 3.901, 9.996], [4.055, 5.979, 3.086], [9.834, 8.572, 5.844], [0.9, 10.114, 2.044], [7.682, 5.842, 8.351], [3.01, 1.294, 9.533], [9.545, 5.886, 6.486], [7.568, 10.707, 2.193], [0.821, 9.517, 6.997], [4.998, 1.927, 2.443], [3.171, 7.052, 6.659], [10.232, 5.487, 8.963], [8.591, 10.56, 4.618], [0.017, 1.98, 1.867], [5.354, 3.955, 4.167], [1.394, 2.113, 5.259], [1.781, 2.695, 0.1], [0.989, 9.942, 9.632], [5.478, 10.449, 7.583], [9.708, 3.778, 10.983], [10.615, 1.758, 6.472], [5.24, 11.122, 1.194], [5.185, 11.108, 3.78], [5.28, 6.267, 5.512], [3.022, 3.596, 3.012], [7.158, 7.718, 1.332], [8.152, 8.067, 3.913], [1.484, 7.563, 8.609], [9.5, 7.848, 8.347], [10.624, 5.922, 4.064], [9.927, 9.91, 10.116], [9.158, 3.29, 1.977], [11.33, 7.541, 2.047], [10.559, 2.844, 4.102]], "Si": [[11.423, 2.698, 5.428], [4.728, 6.677, 6.979], [0.007, 6.058, 2.685], [11.159, 1.674, 7.992], [8.473, 9.036, 5.19], [11.222, 10.883, 9.96], [5.318, 5.566, 4.052], [10.177, 2.215, 2.67], [1.826, 6.551, 7.407], [7.662, 6.836, 0.089], [1.075, 4.321, 0.399], [1.59, 9.187, 8.359], [6.016, 10.483, 2.476], [8.923, 10.848, 3.063], [6.525, 9.197, 7.693], [10.658, 4.165, 9.744], [4.343, 2.82, 3.598], [6.914, 7.689, 2.937], [3.177, 2.462, 10.655], [2.239, 10.731, 2.73], [11.403, 9.03, 2.731], [3.578, 4.352, 8.429], [3.944, 10.405, 7.025], [2.583, 1.02, 5.22], [2.78, 5.135, 2.58], [4.282, 0.928, 1.358], [8.921, 8.806, 9.536], [9.203, 6.286, 8.023], [9.599, 4.438, 0.935], [4.484, 9.627, 4.067], [6.22, 6.308, 8.924], [10.894, 5.646, 5.638], [2.775, 1.606, 7.948]]}}, "run_times": ["melt and quench on the learned potential PET-MAD-S 1.6 (with VASP's single points, to correct its pressure), 6 runs (98 to 103 atoms): 6,279 to 7,571 s each on 4 vCPUs (AMD EPYC).", "r²SCAN+rVV10 relaxation in VASP, 6 runs (98 to 103 atoms): 372 to 1,783 s each on 16 vCPUs (AMD EPYC).", "r²SCAN response to a field in VASP, 4 runs (98 to 103 atoms): 1,293 to 1,716 s each on 16 vCPUs (AMD EPYC).", "r²SCAN response to a field in VASP (again, by damped steps, as the Born charges had missed their sum rule), 4 runs (98 to 103 atoms): 1,289 to 2,107 s each on 16 vCPUs (AMD EPYC).", "r²SCAN+rVV10 force constants in VASP, 4 runs (98 to 103 atoms): 431 to 864 s each on 16 vCPUs (AMD EPYC).", "r²SCAN+rVV10 elastic constants in VASP, 6 runs (98 to 103 atoms): 842 to 1,275 s each on 16 vCPUs (AMD EPYC, Intel Xeon).", "HSE06 levels in VASP, 4 runs (98 to 103 atoms): 111 to 199 s each on 16 vCPUs (AMD EPYC).", "r²SCAN optical spectrum in VASP, 4 runs (98 to 103 atoms): 530 to 693 s each on 16 vCPUs (AMD EPYC, Intel Xeon)."]}